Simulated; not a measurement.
{"formula": "RbK3Au2Sb2", "space_group": "Pm", "property": "Mössbauer parameters", "of": {"nucleus": "197Au"}, "method": {"name": "r²SCAN+rVV10", "program": "dft", "known_error": "Those of linear gold(I) were 11 to 38% too small, and those of square-planar gold(III) up to 1.9 mm/s off, most of all where the measured one is near zero."}, "notes": ["Spin–orbit coupling is left out, which can move the gradients at and beside Au and Sb. In our tests it moved some heavy elements' by next to nothing, and Bi's in Bi₂Se₃ by over half.", "The line was fitted to shifts from −1.47 to +2.45 mm/s, so one outside that range may be further off.", "The remaining notes are on the crystal's structure and ground state.", "Without spin–orbit coupling, a narrow gap in r²SCAN+rVV10 of a compound of Sb, Te, Hg or Tl can be too wide as well as too narrow."], "structure": {"cell": {"a": 6.401, "b": 6.527, "c": 6.751, "beta": 106.55}, "sites": [["Rb", "1a", 0, 0, 0], ["K", "1a", 0.3478, 0, 0.6716], ["K", "1b", 0.0345, 0.5, 0.3141], ["K", "1b", 0.685, 0.5, 0.6434], ["Au", "2c", 0.5224, 0.2534, 0.1567], ["Sb", "1a", 0.7718, 0, 0.4321], ["Sb", "1b", 0.2596, 0.5, 0.8826]], "relaxed_in": "r²SCAN+rVV10", "starting_structure": "a calculated one from the Open Quantum Materials Database"}, "values": {"sites": {"Au": {"isomer_shift_mm_per_s": null, "quadrupole_splitting_mm_per_s": -5.12, "Vzz_1e21_V_per_m2": -48.3, "asymmetry": 0.03, "Vzz_axis": "towards a neighbouring Sb"}}}, "ground_state": {"method": "r²SCAN+rVV10", "program": "dft", "energy_above_hull_meV_per_atom": 3, "magnetic_order": "none"}, "notes_on_the_results": {"notes": ["The parameters are for atoms at rest. Velocities are for the γ ray of 77.3 keV. The splitting has the sign of eQVzz, for the ground level's tabulated quadrupole moment Q of +547 mb (Stone, IAEA, INDC(NDS)-0833, 2021).", "At Au the isomer shift comes out as +3.51 mm/s.", "By Löwdin's projections in the DFT code, Au's d orbitals hold 9.79 electrons, and dxy + dx²−y² − (dxz + dyz)/2 − dz² is +0.14, with z along the axis of Vzz. These counts move charge from anions to cations, so they compare only between sites with like neighbours, and to about 0.03 electron. A positive imbalance makes Vzz more positive, but uneven p orbitals, which aren't counted, often outweigh it.", "The isomer shift is against a source in Pt, from the density at the nucleus by a straight line that is fitted to the measured shifts of 12 sites. It misses those by nearly a fifth of their range, so the shift isn't given as a value."]}, "run_times": {"this_property": ["r²SCAN+rVV10 single point with electric field gradients (8 atoms, 150 k-points): 21 s on 4 vCPUs (Intel Xeon).", "r²SCAN+rVV10 single point (8 atoms, 150 k-points): 49 s on 4 vCPUs (Intel Xeon).", "Together these used 4.7 vCPU-minutes."]}}